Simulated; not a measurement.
{"formula": "CaFeSi2O6", "space_group": "C2/c", "property": "relaxed structure and ground state", "method": {"name": "rev-vdW-DF2", "program": "VASP 6.6.1", "in_general": "The crystal is relaxed with density functional theory in VASP, a plane-wave PAW code, using rev-vdW-DF2, a nonlocal van der Waals functional, with spin. DFT starts from a learned potential's guess (PET-MAD or PET-OMat) where that lies near the starting structure, and from the starting structure too where the guess goes far. A few collinear magnetic orders are tried wherever a moment survives, and the relaxation keeps the starting symmetry unless such an order lowers it. All this is at 0 K, for perfectly ordered crystals, without zero-point energy, spin–orbit coupling or a Hubbard U. VASP gives the energies, forces and stresses, and our own optimiser moves the atoms and the cell, with the stress corrected for the finite cutoff.", "caveats": ["This functional's exchange is a GGA's, which makes a magnetic insulator's gap far too narrow, or closes it. In our test rev-vdW-DF2 gave NiCl₂ 1.0 eV, where HSE06 gave 4.2."]}, "notes": ["This functional's exchange is a GGA's, which makes a magnetic insulator's gap far too narrow, or closes it. In our test rev-vdW-DF2 gave NiCl₂ 1.0 eV, where HSE06 gave 4.2."], "caution": "Some of these results are doubtful; see the notes after them.", "values": {"volume_Å3_per_atom": 11.17, "density_g_per_cm3": 3.69, "formation_energy_eV_per_atom": -2.646, "band_gap_eV": 0.25, "least_direct_gap_eV": 0.25, "magnetic_order": "ferromagnetic", "net_spin_moment_μB_per_formula_unit": 4.0, "largest_atomic_spin_moment_μB": 3.4}, "structure": {"cell": {"a": 9.964, "b": 8.871, "c": 5.2, "beta": 103.56}, "sites": [["Ca", "4e", 0, 0.1958, 0.25], ["Fe", "4e", 0, 0.5809, 0.25], ["Si", "8f", 0.2107, 0.0969, 0.7676], ["O", "8f", 0.1225, 0.4045, 0.1547], ["O", "8f", 0.1341, 0.2526, 0.6695], ["O", "8f", 0.1481, 0.0247, 0.015]], "relaxed_in": "rev-vdW-DF2", "starting_structure": "a measured one from the Crystallography Open Database", "before_relaxation": {"space_group": "C2/c", "cell": {"a": 9.845, "b": 9.029, "c": 5.245, "beta": 104.78}, "sites": [["Ca", "4e", 0, 0.1997, 0.25], ["Fe", "4e", 0, 0.5925, 0.25], ["Si", "8f", 0.2122, 0.0924, 0.7675], ["O", "8f", 0.1196, 0.4099, 0.1523], ["O", "8f", 0.1372, 0.2464, 0.6768], ["O", "8f", 0.1499, 0.0197, 0.0074]]}}, "measured": ["Measured at 298 K: a = 9.845 Å, b = 9.029 Å, c = 5.245 Å and β = 104.78° (Redhammer, American Mineralogist, 2006; COD 9010072). The relaxed volume is 0.9% smaller. In the measured cell, the relaxed fractional coordinates put every atom within 0.11 Å of its measured place."], "notes_on_the_results": {"notes": ["Relaxed CaFeSi₂O₆: space group C2/c, 20 atoms in the primitive cell, 11.17 Å³ per atom, 3.69 g/cm³", "Neighbours: Ca has 8 O (4 at 2.33, 2 at 2.61 and 2 at 2.64 Å). Fe has 6 O (2 at 2.10, 2 at 2.11 and 2 at 2.17 Å) [FeO₆ octahedron, angles 84 to 93°]. Si has 4 O at 1.60 to 1.70 Å [SiO₄ tetrahedron, angles 102 to 118°]. O1 has 1 Si at 1.62 Å, 2 Fe at 2.11 and 2.17 Å and 1 Ca at 2.33 Å. O2 has 1 Si at 1.60 Å, 1 Fe at 2.10 Å and 1 Ca at 2.33 Å. O3 has 2 Si at 1.68 and 1.70 Å (134° apart) and 2 Ca at 2.61 and 2.64 Å. The shortest Fe–Fe distance is 2.97 Å, Si–Si 3.12 Å, Ca–Si 3.13 Å, Ca–Fe 3.27 Å and Fe–Si 3.31 Å.", "Formation energy: −2.646 eV per atom, from fcc Ca (space group Fm-3m), ferromagnetic bcc Fe (space group Im-3m), Si (space group Fd-3m) and O₂ molecules.", "Magnetism: undecided, since the lowest states are too close to rank with confidence. One has opposed spins and no net moment, and the results here are for another, which is ferromagnetic, with a net moment of 4.00 μB per formula unit (μ₀M = 0.417 T). The moments within atomic spheres, whose radii are about 0.4 of each atom's shortest bond and so grow with it, are Fe 3.40, O1 0.08, O2 0.04 μB.", "No state is clearly lower than this one, of those found from 12 collinear starts. On the structure relaxed from parallel spins, rougher runs with fewer k-points give the states these energies in meV per Fe, by the share of Fe–Fe pairs that are opposed: parallel, 0; none at 2.97 Å and all at 5.87 Å, +0.1; none at 2.97 Å and half at 5.87 Å, +1.4; 1/4 at 2.97 Å and 3/4 at 5.87 Å, +65; all at 2.97 Å and all at 5.87 Å, +201. With the full k-points, and relaxed only where that promised a gain, the best other state lies 3.1 meV per Fe lower. That is within these runs' error, and here parallel spins are shown. The list leaves out further states, from +101 up.", "Band gap (rev-vdW-DF2): 0.25 eV, direct, at the zone-boundary point k = (1, 0, 0). Both edges belong to the minority spin. Here k is in the reciprocal axes of the conventional cell."]}, "run_times": {"this_calculation": ["VASP, rev-vdW-DF2 single point, 22 runs: from 55 s (20 atoms, 48 k-points, light settings) to 81 min (80 atoms, 36 k-points, spin-polarised) on 32 vCPUs, summing to 3.1 h.", "The learned potential PET-OMat, finite-difference Hessian to precondition DFT's relaxation, 3 runs: from 10 s (20 atoms) to 27 s (80 atoms) on 4 vCPUs (AMD EPYC), summing to 50 s.", "VASP, rev-vdW-DF2 relaxation, 3 runs (spin-polarised): from 23 min (20 atoms, 90 k-points, 6 steps) to 8.3 h (80 atoms, 30 k-points, 8 steps) on 32 vCPUs (Intel Xeon), summing to 9.8 h.", "VASP, rev-vdW-DF2 single point with band energies (20 atoms, 108 k-points, bands at 200 k-points, spin-polarised): 13 min on 32 vCPUs (AMD EPYC).", "Together these used 420 vCPU-hours."]}}